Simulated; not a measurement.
{"series": "Exchange of X in HfX4 with H2S, in the gas", "what_changes": "the ligand X", "about": "These values are gathered from the members' own records, and the series may have further members that aren't given here. A pair of members is compared in the methods that have both. The methods disagree on it if two put it in opposite orders, each by more than any stated margin, and it's otherwise too close to tell if one is within that margin. Signs are counted likewise. A percentage is null where the mean size is within the margin. Agreement between methods doesn't show that they're right.", "quantities": [{"quantity": "the reaction's enthalpy at 298 K, in kJ/mol", "methods_and_checks": ["Single points, in Gaussian bases, on PBE0-D3(BJ) structures, with shared vibrational and spin–orbit terms. CCSD(T) is in a triple-zeta basis, with MP2's correction to quadruple zeta. A member may never have been made. The check that follows covers only the members that are marked as within it. On 30 measured exchange enthalpies (nearly all the mean, per ligand, of replacing all of a centre's halides, methyls or hydrides with HF or water), ωB97M-V is off by a mean of 5 kJ/mol (11%), and passes the marks that were set beforehand."], "members": [{"member": "HfH4 (X = H)", "ωB97M-V": -138.4, "PBE0-D3(BJ)": -142.9, "r²SCAN-D4": -152.2, "ωB97M(2)": -145.5, "CCSD(T)": -146.8}, {"member": "HfMe4 (X = Me)", "note": "In PBE0-D3(BJ), HfMe3(SH) keeps 1 stray imaginary mode, of up to 46i cm⁻¹, which pushing the atoms that way didn't remove.", "ωB97M-V": -137.9, "PBE0-D3(BJ)": -140.6, "r²SCAN-D4": -143.2, "ωB97M(2)": -142.5, "CCSD(T)": -143.3}, {"member": "HfEt4 (X = Et)", "ωB97M-V": -150.1, "PBE0-D3(BJ)": -152.5, "r²SCAN-D4": -155.1, "ωB97M(2)": -153.5, "CCSD(T)": -154.2}, {"member": "HfF4 (X = F)", "ωB97M-V": 90.5, "PBE0-D3(BJ)": 82.5, "r²SCAN-D4": 91.1, "ωB97M(2)": 88.4, "CCSD(T)": 94.0}, {"member": "HfCl4 (X = Cl)", "ωB97M-V": 66.8, "PBE0-D3(BJ)": 62.6, "r²SCAN-D4": 65.6, "ωB97M(2)": 65.0, "CCSD(T)": 66.1}, {"member": "HfBr4 (X = Br)", "ωB97M-V": 64.0, "PBE0-D3(BJ)": 62.0, "r²SCAN-D4": 63.2, "ωB97M(2)": 67.5, "CCSD(T)": 66.3}, {"member": "HfI4 (X = I)", "ωB97M-V": 48.4, "PBE0-D3(BJ)": 50.0, "r²SCAN-D4": 47.8, "ωB97M(2)": 55.9, "CCSD(T)": 54.6}, {"member": "Hf(NMe2)4 (X = NMe2, dimethylamido)", "ωB97M-V": -40.3, "PBE0-D3(BJ)": -45.2, "r²SCAN-D4": -43.8, "ωB97M(2)": -41.3, "CCSD(T)": -39.2}, {"member": "Hf(NEtMe)4 (X = NEtMe, ethylmethylamido)", "ωB97M-V": -42.4, "PBE0-D3(BJ)": -47.9, "r²SCAN-D4": -47.1, "ωB97M(2)": -43.4}, {"member": "Hf(NEt2)4 (X = NEt2, diethylamido)", "ωB97M-V": -44.9, "PBE0-D3(BJ)": -52.0, "r²SCAN-D4": -51.9, "ωB97M(2)": -46.2}, {"member": "Hf(OMe)4 (X = OMe, methoxo)", "ωB97M-V": 34.1, "PBE0-D3(BJ)": 27.2, "r²SCAN-D4": 32.3, "ωB97M(2)": 32.9, "CCSD(T)": 38.5}, {"member": "Hf(OEt)4 (X = OEt, ethoxo)", "ωB97M-V": 34.1, "PBE0-D3(BJ)": 27.1, "r²SCAN-D4": 31.9, "ωB97M(2)": 33.2, "CCSD(T)": 39.4}, {"member": "Hf(OiPr)4 (X = OiPr, isopropoxo)", "ωB97M-V": 35.9, "PBE0-D3(BJ)": 28.8, "r²SCAN-D4": 33.0, "ωB97M(2)": 35.4}, {"member": "Hf(OtBu)4 (X = OtBu, tert-butoxo)", "ωB97M-V": 37.5, "PBE0-D3(BJ)": 30.3, "r²SCAN-D4": 33.7, "ωB97M(2)": 37.4}], "agreement": {"margin": 4.0, "all methods": {"on_each_member's_sign": {"agree": 14, "disagree": 0}, "on_each_pair's_order": {"agree": 80, "disagree": 0, "too_close_to_tell": 11}}, "PBE0-D3(BJ) against ωB97M-V": {"on_each_member's_sign": {"agree": 14, "disagree": 0}, "on_each_pair's_order": {"agree": 81, "disagree": 0, "too_close_to_tell": 10}, "mean_difference": -4.85, "mean_absolute_difference_as_percent_of_the_mean_size": 7.4, "mean_absolute_difference_in_changes_between_members_as_percent_of_their_mean_size": 3.3}, "r²SCAN-D4 against ωB97M-V": {"on_each_member's_sign": {"agree": 14, "disagree": 0}, "on_each_pair's_order": {"agree": 80, "disagree": 0, "too_close_to_tell": 11}, "mean_difference": -3.71, "mean_absolute_difference_as_percent_of_the_mean_size": 5.5, "mean_absolute_difference_in_changes_between_members_as_percent_of_their_mean_size": 4.1}, "ωB97M(2) against ωB97M-V": {"on_each_member's_sign": {"agree": 14, "disagree": 0}, "on_each_pair's_order": {"agree": 81, "disagree": 0, "too_close_to_tell": 10}, "mean_difference": -1.0, "mean_absolute_difference_as_percent_of_the_mean_size": 3.7, "mean_absolute_difference_in_changes_between_members_as_percent_of_their_mean_size": 3.8}, "CCSD(T) against ωB97M-V": {"on_each_member's_sign": {"agree": 10, "disagree": 0}, "on_each_pair's_order": {"agree": 42, "disagree": 0, "too_close_to_tell": 3}, "mean_difference": 0.42, "mean_absolute_difference_as_percent_of_the_mean_size": 5.1, "mean_absolute_difference_in_changes_between_members_as_percent_of_their_mean_size": 5.4}}}, {"quantity": "the saddle point's enthalpy over the separate reactants at 298 K, in kJ/mol", "methods_and_checks": ["Single points, in Gaussian bases, on PBE0-D3(BJ) structures, with shared vibrational and spin–orbit terms. CCSD(T) is in a triple-zeta basis, with MP2's correction to quadruple zeta. A member may never have been made. The check that follows covers only the members that are marked as within it. A check on 9 measured activation energies (of β-hydride elimination from alkyls of B, Al and Ga, and of the decay of SiH4, Si2H6 and GeH4) missed its marks, as only 5 gave a saddle in PBE0. With ωB97M-V added for such saddles, 9 of the same cases give one, and ωB97M-V is off by a mean of 10 kJ/mol (6.3%), and most on Si2H6, whose saddle lies under its products. Its changes between like molecules are 83% off, and too few are clear for a verdict. Any complex of the two reactants isn't calculated here. Where a Lewis acid meets a base such as NH3 or H2O, the barrier from their complex can be higher by 100 kJ/mol or more."], "members": [{"member": "HfH4 (X = H)", "note": "The saddle lies below the separate reactants, which first bind to each other.", "ωB97M-V": -20.9, "PBE0-D3(BJ)": -36.3, "r²SCAN-D4": -40.5, "ωB97M(2)": -24.9, "CCSD(T)": -23.6}, {"member": "HfMe4 (X = Me)", "note": "In PBE0-D3(BJ), HfMe3(SH) keeps 1 stray imaginary mode, of up to 46i cm⁻¹, which pushing the atoms that way didn't remove.", "ωB97M-V": 26.6, "PBE0-D3(BJ)": 12.2, "r²SCAN-D4": 10.1, "ωB97M(2)": 24.6, "CCSD(T)": 23.3}, {"member": "HfEt4 (X = Et)", "ωB97M-V": 11.2, "PBE0-D3(BJ)": -1.9, "r²SCAN-D4": -4.6, "ωB97M(2)": 8.3, "CCSD(T)": 7.4}, {"member": "HfF4 (X = F)", "note": "In enthalpy the saddle lies below the separate products, so parting those takes more than this barrier.", "ωB97M-V": 51.4, "PBE0-D3(BJ)": 41.7, "r²SCAN-D4": 38.3, "ωB97M(2)": 52.1, "CCSD(T)": 58.1}, {"member": "HfCl4 (X = Cl)", "ωB97M-V": 67.8, "PBE0-D3(BJ)": 51.8, "r²SCAN-D4": 53.2, "ωB97M(2)": 68.0, "CCSD(T)": 70.2}, {"member": "HfBr4 (X = Br)", "ωB97M-V": 70.6, "PBE0-D3(BJ)": 54.7, "r²SCAN-D4": 57.3, "ωB97M(2)": 73.9, "CCSD(T)": 72.4}, {"member": "HfI4 (X = I)", "ωB97M-V": 69.0, "PBE0-D3(BJ)": 50.6, "r²SCAN-D4": 54.1, "ωB97M(2)": 74.3, "CCSD(T)": 72.3}, {"member": "Hf(NMe2)4 (X = NMe2, dimethylamido)", "note": "The saddle lies below the separate reactants, which first bind to each other.", "ωB97M-V": -0.1, "PBE0-D3(BJ)": -12.5, "r²SCAN-D4": -14.3, "ωB97M(2)": -1.7, "CCSD(T)": -2.2}, {"member": "Hf(NEtMe)4 (X = NEtMe, ethylmethylamido)", "ωB97M-V": 7.7, "PBE0-D3(BJ)": -8.8, "r²SCAN-D4": -9.9, "ωB97M(2)": 4.8}, {"member": "Hf(NEt2)4 (X = NEt2, diethylamido)", "ωB97M-V": 3.8, "PBE0-D3(BJ)": -7.7, "r²SCAN-D4": -10.7, "ωB97M(2)": 3.8}, {"member": "Hf(OMe)4 (X = OMe, methoxo)", "note": "In enthalpy the saddle lies below the separate products, so parting those takes more than this barrier.", "ωB97M-V": 14.0, "PBE0-D3(BJ)": 2.2, "r²SCAN-D4": -1.4, "ωB97M(2)": 12.8, "CCSD(T)": 15.8}, {"member": "Hf(OEt)4 (X = OEt, ethoxo)", "note": "In enthalpy the saddle lies below the separate products, so parting those takes more than this barrier.", "ωB97M-V": 10.2, "PBE0-D3(BJ)": -1.3, "r²SCAN-D4": -4.4, "ωB97M(2)": 9.7, "CCSD(T)": 12.9}, {"member": "Hf(OiPr)4 (X = OiPr, isopropoxo)", "note": "In enthalpy the saddle lies below the separate products, so parting those takes more than this barrier.", "ωB97M-V": 8.0, "PBE0-D3(BJ)": -2.5, "r²SCAN-D4": -5.1, "ωB97M(2)": 7.8}, {"member": "Hf(OtBu)4 (X = OtBu, tert-butoxo)", "note": "In enthalpy the saddle lies below the separate products, so parting those takes more than this barrier.", "ωB97M-V": 6.1, "PBE0-D3(BJ)": -3.8, "r²SCAN-D4": -6.0, "ωB97M(2)": 6.8}], "agreement": {"margin": 4.0, "all methods": {"on_each_member's_sign": {"agree": 6, "disagree": 5, "too_close_to_tell": 3}, "on_each_pair's_order": {"agree": 70, "disagree": 0, "too_close_to_tell": 21}}, "PBE0-D3(BJ) against ωB97M-V": {"on_each_member's_sign": {"agree": 6, "disagree": 1, "too_close_to_tell": 7}, "on_each_pair's_order": {"agree": 72, "disagree": 0, "too_close_to_tell": 19}, "mean_difference": -13.4, "mean_absolute_difference_as_percent_of_the_mean_size": 50.9, "mean_absolute_difference_in_changes_between_members_as_percent_of_their_mean_size": 9.9}, "r²SCAN-D4 against ωB97M-V": {"on_each_member's_sign": {"agree": 6, "disagree": 5, "too_close_to_tell": 3}, "on_each_pair's_order": {"agree": 72, "disagree": 0, "too_close_to_tell": 19}, "mean_difference": -14.9, "mean_absolute_difference_as_percent_of_the_mean_size": 57.0, "mean_absolute_difference_in_changes_between_members_as_percent_of_their_mean_size": 6.8}, "ωB97M(2) against ωB97M-V": {"on_each_member's_sign": {"agree": 12, "disagree": 0, "too_close_to_tell": 2}, "on_each_pair's_order": {"agree": 72, "disagree": 0, "too_close_to_tell": 19}, "mean_difference": -0.364, "mean_absolute_difference_as_percent_of_the_mean_size": 6.9, "mean_absolute_difference_in_changes_between_members_as_percent_of_their_mean_size": 8.6}, "CCSD(T) against ωB97M-V": {"on_each_member's_sign": {"agree": 9, "disagree": 0, "too_close_to_tell": 1}, "on_each_pair's_order": {"agree": 39, "disagree": 0, "too_close_to_tell": 6}, "mean_difference": 0.68, "mean_absolute_difference_as_percent_of_the_mean_size": 9.0, "mean_absolute_difference_in_changes_between_members_as_percent_of_their_mean_size": 10.5}}}]}